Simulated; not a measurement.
{"material": "amorphous Sn₆₂Ge₁₆In₁₁Zn₁₁ oxide", "nominal_atomic_percent": {"Ge": 5.64, "In": 3.88, "O": 64.73, "Sn": 21.87, "Zn": 3.88}, "how_its_cells_were_made": "The learned potential PET-MAD-S 1.6 cooled 6 melts of about 101 atoms (starting temperature 3000 to 3400 K) at 66 to 75 K/ps, with its pressure corrected to DFT's, to 45% of their starting temperature, and then to 300 K in a few ps. VASP, in r²SCAN+rVV10 without spin, then relaxed each glass's atoms and volume at 0 K. Springs kept the hot anions from pairing. So fast a quench leaves more disorder than a real glass has, and the composition may really crystallise or unmix.", "cell": "Number 4 of 6. One cell's values scatter about the glass's.", "atoms_in_the_cell": {"Ge": 6, "In": 4, "O": 66, "Sn": 22, "Zn": 4}, "structure": {"method": "A learned potential's quench, last relaxed in r²SCAN+rVV10 by our DFT code.", "cubic_cell_side_angstrom": 10.833, "positions_angstrom": {"Ge": [[8.91, 6.49, 9.67], [9.48, 3.01, 2.47], [5.3, 2.34, 1.88], [10.68, 6.99, 1.4], [1.37, 7.46, 6.08], [0.38, 1.75, 6.13]], "In": [[2.31, 1.99, 3.21], [5.86, 2.12, 5.24], [7.32, 7.62, 1.7], [1.36, 8.07, 9.48]], "O": [[0.88, 9.26, 6.29], [8.49, 1.58, 2.07], [3.47, 8.54, 8.63], [1.38, 10.13, 9.7], [1.51, 4.41, 0.65], [0.56, 9.7, 3.3], [8.47, 7.97, 10.67], [8.98, 4.12, 3.7], [8.95, 10.07, 3.35], [0.87, 8.36, 0.99], [6.21, 10.72, 7.51], [1.6, 4.25, 8.87], [7.76, 5.4, 10.35], [5.61, 7.09, 0.55], [1.0, 6.92, 7.76], [0.47, 5.85, 2.59], [4.85, 2.5, 7.27], [4.11, 4.78, 1.14], [9.82, 4.78, 8.78], [7.61, 1.87, 7.03], [6.11, 8.53, 3.24], [6.85, 3.54, 8.73], [3.58, 2.07, 1.42], [7.02, 0.85, 10.12], [10.55, 6.43, 10.54], [4.67, 5.81, 4.29], [8.54, 8.95, 5.95], [1.96, 3.04, 6.49], [5.63, 8.4, 5.87], [5.98, 9.02, 9.33], [1.46, 5.6, 5.65], [2.8, 6.92, 10.48], [4.79, 5.0, 9.45], [9.85, 0.52, 5.77], [3.09, 7.37, 2.73], [2.21, 4.05, 3.54], [9.7, 10.65, 0.22], [8.99, 10.39, 8.5], [6.92, 0.38, 4.89], [6.51, 4.1, 5.75], [0.97, 1.04, 7.69], [7.21, 9.69, 1.21], [9.56, 2.26, 9.47], [10.83, 7.53, 4.8], [5.51, 0.72, 2.41], [6.23, 3.05, 0.55], [3.87, 1.29, 9.34], [3.85, 5.08, 6.91], [9.5, 3.74, 0.88], [6.62, 6.39, 7.61], [3.49, 9.76, 3.79], [3.57, 9.67, 0.63], [9.62, 5.65, 6.13], [6.93, 5.55, 2.12], [3.02, 7.91, 5.73], [9.09, 7.44, 8.22], [7.81, 6.51, 4.57], [3.61, 10.77, 6.75], [9.27, 7.25, 2.43], [3.88, 2.43, 4.75], [0.08, 2.02, 2.78], [1.67, 0.28, 1.73], [1.42, 1.01, 4.89], [10.26, 3.17, 6.55], [6.0, 3.18, 3.29], [1.09, 1.83, 10.38]], "Sn": [[10.64, 0.52, 9.35], [3.0, 1.65, 7.51], [4.44, 8.22, 10.36], [6.51, 5.04, 3.97], [10.3, 0.16, 2.09], [9.82, 5.94, 4.06], [4.44, 7.9, 4.27], [6.14, 1.66, 8.57], [2.3, 9.16, 2.27], [7.79, 9.79, 10.13], [3.16, 4.35, 5.24], [10.23, 9.48, 4.91], [0.1, 3.68, 10.26], [2.7, 0.66, 0.03], [8.05, 10.82, 6.62], [0.41, 4.9, 7.26], [6.94, 10.39, 3.06], [5.64, 4.69, 7.56], [4.84, 9.26, 7.42], [8.11, 7.02, 6.54], [2.98, 4.93, 10.27], [5.98, 5.09, 0.35]], "Zn": [[8.09, 2.28, 0.14], [2.42, 10.14, 5.37], [8.69, 3.28, 7.9], [2.56, 5.48, 2.32]]}}, "density": {"method": "The volume that VASP's r²SCAN+rVV10 gave after the learned potential's quench.", "known_error": "It was 4% from the measured density (root mean square) in 45 oxide glasses and dense films.", "g_per_cm3": 6.3}, "thermal_conductivity": {"method": "Calculated by the harmonic theory of Allen and Feldman, in r²SCAN+rVV10 without spin, by our plane-wave PAW DFT code. That relaxed the cell's atoms again at its volume, to 0.003 eV/Å, and found its force constants by perturbation theory, at 500 eV and Γ. They were interpolated to 4×4×4 wavevectors, with the long-ranged forces of the Born charges. A mode's diffusivity sums its couplings to the others by the heat flux, and we gave that sum's delta function a Gaussian's standard deviation of 1.1 meV, which is four spacings of the lower half of the modes. The modes have Bose–Einstein statistics, and the structure is frozen at every temperature. Anharmonicity, the long free paths of sound waves, any electrons' heat and a film's interfaces are left out.", "known_error": "It usually reads low, and it failed its check on films. For about 55 bulk oxide glasses at room temperature, it gave a median 0.8 of the measured value, and 0.65 to 1.1 for eight in ten. About a quarter of those were measured as diffusivities, which we multiplied by our own heat capacities. For 19 oxide and nitride films the median was 0.8 too, but that range was 0.5 to 1.6, and it predicted the changes between one laboratory's films no better than assuming none. In–Zn and In–Ga–Zn oxides read 0.45 to 0.75, and no oxide of Hf or Zr could be checked. Other temperatures are nearly unchecked, and the cold values can be much lower still, as Si₃N₄'s was at 100 K.", "at_300_k_w_per_m_k": 0.814, "along_x_y_and_z_at_300_k_w_per_m_k": [0.801, 0.803, 0.837], "by_temperature_w_per_m_k": {"100 K": 0.447, "150 K": 0.593, "200 K": 0.693, "250 K": 0.764, "300 K": 0.814, "400 K": 0.875, "500 K": 0.909, "600 K": 0.93}}, "dielectric_response": {"method": "Perturbation theory in r²SCAN+rVV10 by our DFT code, on a shifted 2×2×2 mesh, with the ions' part from the harmonic modes at Γ. One soft mode can dominate that part in a cell.", "known_error": "These weren't themselves checked against measurements. In 356 oxide cells both constants were a median 2% above those of a method in VASP, whose static constant erred by about 25% against measured oxides. That one was 1.6 to 1.8 times too high for five of nine films with much La or Zr, and only 0.4 to 0.6 of the four highest measured constants, those of Nb₂O₅, SrTa₂O₆, LaLuO₃ and a bismuth borate.", "electronic_dielectric_constant": 4.17, "static_dielectric_constant": 14.1, "mean_born_charges_e": {"Ge": 3.56, "In": 3.44, "O": -2.03, "Sn": 4.09, "Zn": 2.3}}, "run_times": ["r²SCAN+rVV10 relaxation, perturbation theory with a field and Allen–Feldman sums in our DFT code (102 atoms): 709 s on 16 vCPUs (AMD EPYC)."]}